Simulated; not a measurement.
{"formula": "BaSb2", "space_group": "P2_1/m", "property": "plasma frequency and Fermi velocity", "method": {"name": "r²SCAN+rVV10", "program": "The DFT code and BoltzTraP2 26.3.1", "known_error": "In our tests on 28 metals, its plasma frequencies missed the measured ones by 13% in the median and were mostly too high, most of all in the magnets Fe and FeSn, at 1.7 and 2.6 times the measured."}, "caution": "Some of these results are doubtful; see the notes after them.", "values": {"plasma_frequency_eV": null, "rms_fermi_velocity_1e5_m_per_s": null, "resistivity_times_mean_free_path_1e-16_ohm_m2": null}, "structure": {"cell": {"a": 5.194, "b": 4.388, "c": 9.47, "beta": 101.14}, "sites": [["Ba", "2e", 0.0859, 0.25, 0.2151], ["Sb", "2e", 0.4536, 0.25, 0.8965], ["Sb", "2e", 0.6704, 0.25, 0.4782]], "relaxed_in": "r²SCAN+rVV10", "starting_structure": "a calculated one from the Materials Project"}, "ground_state": {"method": "r²SCAN+rVV10", "program": "dft", "energy_above_hull_meV_per_atom": 0, "magnetic_order": "none"}, "notes_on_the_results": {"notes": ["BoltzTraP2 interpolated the bands from 1972 irreducible k-points. The sums over the Fermi surface are at 300 K, without spin–orbit coupling. The plasma frequency is Drude's, unscreened. All electrons are taken to have one mean free path λ, which isn't calculated. Correlations that make electrons heavier are left out. The figures below failed a check, so they are only a guide, and aren't given as values.", "The plasma frequency is 0.90 eV along b, 0.80 at 14° from a and 0.61 at 14° from the normal to the ab plane, with a root mean square of 0.78. The root-mean-square velocity is 3.12 × 10⁵ m/s.", "The resistivity times λ is 222 × 10⁻¹⁶ Ω m² along b, 241 at 17° from a and 413 at 17° from the normal to the ab plane, with a harmonic mean of 271.", "These figures aren't quite converged: between the two densest k-meshes that were used, the lowest, the middle and the highest plasma frequency differ by 0.03, 0.02 and 0.03 eV, and their root mean square by 4%.", "These figures fail our check of the slopes at some points, where the interpolated ones are about 8% too shallow.", "The remaining notes are on the crystal's structure and ground state.", "The ground state's bands, in r²SCAN+rVV10, touch or overlap only slightly, and that functional can close a real gap."]}, "run_times": {"this_property": ["r²SCAN+rVV10 single point with band energies, 7 runs (6 atoms, 224 k-points): from 10 s (bands at 320 k-points) to 35 s (bands at 726 k-points) on 16 vCPUs, summing to 2.6 min.", "BoltzTraP2, band interpolation and Boltzmann transport, 4 runs (6 atoms, 4 bands): from 2 s (293 irreducible k-points) to 15 s (1,972 irreducible k-points) on 4 vCPUs (Intel Xeon), summing to 23 s.", "Together these used 43 vCPU-minutes."]}}